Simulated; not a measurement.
{"formula": "YSbSe3", "space_group": "P2_1/m", "property": "band gap", "method": {"name": "HSE06, without phonons or spin–orbit coupling, but for the values that name the coupling", "program": "dft", "known_error": "In our tests on 150 semiconductors to which it gave 1 to 4 eV, HSE06 missed the measured gap by 0.3 eV on average, and was up to about 1 eV too narrow in ionic ones."}, "notes": ["HSE06's band edges were sought on its k-mesh, at points where the ground state's bands lie at or near their edges, and where its own levels pointed to a narrower gap. So a place that symmetry doesn't fix is usually taken from those bands, and is only rough.", "The change that spin–orbit coupling makes to the gap is from HSE06 made self-consistent with it.", "In our tests on 16 gaps under 4 eV, HSE06 with the coupling was 0.2 eV narrower than measured on average, and it can be 1 eV narrower in an ionic crystal.", "Coordinates of k are in the reciprocal axes of the conventional cell."], "structure": {"cell": {"a": 7.237, "b": 4.044, "c": 9.69, "beta": 90.37}, "sites": [["Y", "2e", 0.0745, 0.25, 0.1839], ["Sb", "2e", 0.4128, 0.25, 0.7979], ["Se", "2e", 0.1, 0.25, 0.6569], ["Se", "2e", 0.4211, 0.25, 0.3424], ["Se", "2e", 0.7718, 0.25, 0.9921]], "relaxed_in": "r²SCAN+rVV10", "starting_structure": "a calculated one from the Alexandria database"}, "values": {"band_gap_eV": 1.33, "gap_type": "indirect", "valence_top_at": "near k = (0.5, 0.05, 0)", "conduction_bottom_at": "zone-boundary point k = (0, 0, 0.5)", "least_direct_gap_eV": 1.75, "least_direct_gap_at": "zone-boundary point k = (0, 0, 0.5)", "band_gap_with_spin_orbit_eV": 1.27, "least_direct_gap_with_spin_orbit_eV": 1.69}, "ground_state": {"method": "r²SCAN+rVV10", "program": "dft", "energy_above_hull_meV_per_atom": 30, "band_gap_eV": 1.05, "band_gap_with_spin_orbit_eV": 1.0, "magnetic_order": "none"}, "run_times": {"this_property": ["HSE06 single point with band energies, 2 runs (10 atoms): 21 s (18 k-points, bands at 2 k-points) and 51 s (72 k-points, bands at 4 k-points) on 16 vCPUs (AMD EPYC).", "HSE06+SOC single point with band energies (10 atoms, 18 k-points, bands at 2 k-points): 3.0 min on 16 vCPUs (AMD EPYC).", "Together these used 68 vCPU-minutes."]}}